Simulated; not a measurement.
{"formula": "TaNbMo14", "space_group": "Cmmm", "property": "relaxed structure and formation energy", "method": {"name": "r²SCAN", "program": "dft", "known_error": "On alloys and other crystals with few anions or none in our tests, it missed measured formation enthalpies by 0.05 eV per atom and volumes by 1.5% on average. Its competing phases and elements may have used any of our builds. Put on one zero, their energies agreed within 0.13 meV per atom in nine of ten, but about one magnetic run in fifty ended in another state."}, "notes": ["A learned potential took the relaxation's first steps, and DFT finished it. No distortion of lower symmetry was looked for, except any that an order of spins or orbitals brings, so the crystal may be unstable against one.", "The values with spin–orbit coupling rest on a further run, with no atom moved. All the others leave it out.", "The hull is built from a list of measured and predicted phases of these elements, in the same method. Most of those were relaxed by a learned potential and then loosely by DFT, which in a few left the potential's cell as it was.", "In our tests the cohesive energies of 22 transition metals missed by 0.4 eV per atom on average, and a compound carries its elements' errors in proportion.", "The states at the Fermi level are averaged over about 0.1 eV.", "A label such as Mo1 counts that element's sites, in the structure's order.", "The formation energy is relative to bcc Ta, bcc Nb and bcc Mo.", "Our list of phases has no other structure of this formula, so none was compared."], "values": {"formation_energy_eV_per_atom": -0.059, "energy_above_hull_meV_per_atom": 1, "cohesive_energy_eV_per_atom": 5.89, "band_gap_eV": 0.0, "states_at_fermi_level_per_eV_per_atom": 0.48, "unenhanced_sommerfeld_coefficient_mJ_per_K2_per_mol_of_atoms": 1.13, "density_g_per_cm3": 10.56, "volume_Å3_per_atom": 15.89, "magnetic_order": "none", "formation_energy_with_spin_orbit_eV_per_atom": -0.06, "band_gap_with_spin_orbit_eV": 0.0, "states_at_fermi_level_with_spin_orbit_per_eV_per_atom": 0.48, "dimensions_of_bonding": 3, "is_polar": false, "nearest_neighbours_Å": {"Mo–Mo": 2.71, "Nb–Mo": 2.74, "Ta–Mo": 2.74}, "neighbours": {"Ta": "12 Mo (4 at 2.74, 4 at 2.78 and 4 at 3.18 Å) and 2 Nb at 3.17 Å", "Nb": "12 Mo (4 at 2.74, 4 at 2.78 and 4 at 3.18 Å) and 2 Ta at 3.17 Å", "Mo1, Mo2 and Mo4": "14 Mo (8 at 2.71 to 2.74 and 6 at 3.14 to 3.17 Å)", "Mo3": "2 Ta at 2.74 Å, 2 Nb at 2.74 Å and 10 Mo (4 at 2.76, 2 at 3.17 and 4 at 3.20 Å)", "Mo5": "12 Mo (8 at 2.73 to 2.76 and 4 at 3.15 to 3.17 Å), 1 Ta at 3.18 Å and 1 Nb at 3.18 Å", "Mo6": "12 Mo (6 at 2.71 to 2.75 and 6 at 3.14 to 3.20 Å), 1 Nb at 2.78 Å and 1 Ta at 2.78 Å"}, "lowest_mixture_of_other_formulas": [{"formula": "NbMo15", "space_group": "Pm-3m", "share_of_atoms": 0.375, "formation_energy_eV_per_atom": -0.026, "structure_is_by_analogy": true}, {"formula": "NbMo7", "space_group": "P4/mmm", "share_of_atoms": 0.312, "formation_energy_eV_per_atom": -0.048, "structure_is_from": "OQMD"}, {"formula": "TaMo4", "space_group": "I4/mmm", "share_of_atoms": 0.312, "formation_energy_eV_per_atom": -0.115, "structure_is_from": "Alexandria"}], "energy_above_that_mixture_meV_per_atom": 1}, "structure": {"cell": {"a": 6.332, "b": 8.959, "c": 8.965}, "sites": [["Ta", "2a", 0, 0, 0], ["Nb", "2b", 0.5, 0, 0], ["Mo", "2c", 0.5, 0, 0.5], ["Mo", "2d", 0, 0, 0.5], ["Mo", "4e", 0.25, 0.25, 0], ["Mo", "4f", 0.25, 0.25, 0.5], ["Mo", "8n", 0, 0.2494, 0.2517], ["Mo", "8o", 0.2502, 0, 0.2549]], "relaxed_in": "r²SCAN", "before_relaxation": {"source": "a calculated one from the Alexandria database", "space_group": "Cmmm", "cell": {"a": 6.355, "b": 8.996, "c": 9.004}, "sites": [["Ta", "2a", 0, 0, 0], ["Nb", "2b", 0.5, 0, 0], ["Mo", "2c", 0.5, 0, 0.5], ["Mo", "2d", 0, 0, 0.5], ["Mo", "4e", 0.25, 0.25, 0], ["Mo", "4f", 0.25, 0.25, 0.5], ["Mo", "8n", 0, 0.2494, 0.2517], ["Mo", "8o", 0.2501, 0, 0.2547]]}}, "notes_on_the_results": {"notes": ["The relaxed crystal is itself among the listed phases, one from Alexandria.", "No lower state came from starting with parallel spins."]}, "run_times": {"relaxation_and_ground_state": ["The learned potential PET-MAD, first guess at the structure, which DFT may not use (16 atoms): 12 s on 4 vCPUs (AMD EPYC).", "r²SCAN single point, 2 runs (16 atoms): 37 s (144 k-points, light settings) and 46 s (48 k-points, spin-polarised) on 4 vCPUs (Intel Xeon).", "r²SCAN single point, 3 runs (16 atoms): from 10 s (144 k-points, spin-polarised, light settings) to 34 s (864 k-points) on 16 vCPUs, summing to 56 s.", "r²SCAN relaxation, 2 runs (16 atoms): 10 s (144 k-points, 5 steps) and 21 s (864 k-points, 4 steps) on 16 vCPUs.", "r²SCAN single point with band energies (16 atoms, 180 k-points, bands at 154 k-points): 25 s on 16 vCPUs (Intel Xeon).", "r²SCAN single point with density of states (16 atoms, 108 k-points, 864-point k-mesh for the density of states): 11 s on 16 vCPUs (AMD EPYC).", "r²SCAN+SOC single point with density of states (16 atoms, 108 k-points, 864-point k-mesh for the density of states): 41 s on 16 vCPUs (AMD EPYC).", "Together these used 50 vCPU-minutes."]}}